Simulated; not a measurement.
{"formula": "Na2Ta4O11", "space_group": "R-3c", "property": "point defect", "of": {"defect": "Ta on Na's site"}, "method": {"name": "HSE06 supercell at one k-point, with the atoms held where r²SCAN left them after a search in PBEsol, and corrected for its size", "program": "VASP 6.6.1, with our DFT code for the band gap and the permittivities, and pydefect 0.10.1 for the correction"}, "notes": ["Charges from +4 to +2 were calculated, in a supercell of 102 atoms whose images lie 10.8 Å apart. There, at one mean-value k-point, away from Γ, VASP relaxed 13 defect structures with PBEsol, and then, with r²SCAN, the best at each charge that the defect held. A relaxation stops, often at its first step in the second functional, once it is predicted to gain under 4 meV more in the first or 8 meV in the second, and that gain is counted. One that runs out of steps may have up to 50 meV left. The size correction (after Kumagai and Oba) uses a static permittivity of 43 to 75 by axis.", "Where Ta has a partly filled d or f shell, its levels are less sure, since its structures and spins come from semilocal functionals, and a hybrid too can misplace such a shell.", "Each charge's spin was chosen at a k-point that splits degenerate levels, and in PBEsol unless another came close there, so a higher one may be the true one. Only the nearest neighbours are listed, so longer bonds may be left out.", "In such a compound of Ta, HSE06's gap may be too wide as well as too narrow, and the levels' depths err with it.", "The remaining notes are on the crystal's structure and ground state.", "In a wide-gap oxide of Ti, V, Nb, Ta, Mo or W, the gap in r²SCAN is typically 0 to 15% below the measured edge of absorption, by our tests.", "With spin–orbit coupling a gap in r²SCAN is usually too narrow, so it needn't be nearer the real one than the gap without."], "caution": "Some of these results are doubtful; see the notes after them.", "values": {"host_band_gap_eV": 5.01, "stable_charges": null, "transition_levels": [{"charges": "+4/+3", "above_valence_band_eV": 3.94, "below_conduction_band_eV": 1.08}, {"charges": "+3/+2", "above_valence_band_eV": 4.87, "below_conduction_band_eV": 0.14}, {"charges": "+2/+1", "above_valence_band_eV": null, "below_conduction_band_eV": null}, {"charges": "+1/0", "above_valence_band_eV": null, "below_conduction_band_eV": null}]}, "structure": {"cell": {"a": 6.212, "c": 36.685}, "sites": [["Na", "12c", 0, 0, 0.1655], ["Ta", "6b", 0, 0, 0], ["Ta", "18e", 0.3633, 0, 0.25], ["O", "12c", 0, 0, 0.0939], ["O", "18e", 0.752, 0, 0.25], ["O", "36f", 0.0319, 0.2775, 0.5307]], "relaxed_in": "r²SCAN", "starting_structure": "a measured one from the Crystallography Open Database"}, "ground_state": {"method": "r²SCAN", "program": "our DFT code", "energy_above_hull_meV_per_atom": 0, "magnetic_order": "none"}, "notes_on_the_results": {"notes": ["VASP then ran HSE06 on three of the defect's structures and on the perfect cell, with the atoms held. Those are the states that were stable in r²SCAN or might become so, with any other spin that lay lowest in PBEsol but that neither of the two could hold, and the hybrid hasn't tested any other charge. The valence-band top is the perfect cell's highest level, moved by r²SCAN's step from its k-point to the true top, and the gap of 5.0 eV is HSE06's by our DFT code. These values leave out spin–orbit coupling, which narrows the ground state's gap by 0.13 eV.", "As the Fermi level rises through the gap, the defect's charge seems to go from +4 to +3, then +2, then +1, then 0. (+4/+3) lies 3.94 eV above the valence-band top and 1.08 eV below the conduction-band bottom. (+3/+2) lies 4.87 eV above the valence-band top and 0.14 eV below the conduction-band bottom. (+2/+1) isn't settled: at a charge of +1, its electron might trap itself in so polar a crystal, and no distortion that would trap it was calculated. (+1/0) isn't settled: at a charge of +1, its electron might trap itself in so polar a crystal, and no distortion that would trap it was calculated. It isn't known whether the defect can turn negative.", "Counting from the valence-band top, the study from r²SCAN's energies, in the same gap, has (+4/+3) at 4.01 eV; (+3/+2) at 4.62 eV; (+2/+1) not settled; (+1/0) not settled. Not all of that study's levels are settled.", "At a charge of +4, it has 6 O at 1.99 to 2.14 Å, where Na had 7 O at 2.45 to 2.72 Å (of which 1 O is now 3.04 Å away), and 3 O atoms have moved 0.7 to 0.8 Å towards the defect's site. At a charge of +3, with one unpaired electron and 91% of the atoms' spin on one Ta, it has 6 O at 2.09 to 2.19 Å, where Na had 7 O at 2.45 to 2.72 Å (of which 1 O is now 3.01 Å away). At a charge of +2, it has 6 O at 1.94 to 2.31 Å, where Na had 7 O at 2.45 to 2.72 Å (of which 1 O is now 3.03 Å away), and lies 0.4 Å off the site, and 2 O atoms have moved 0.7 to 0.9 Å towards the defect's site.", "The remaining notes are on the crystal's structure and ground state.", "The ground state's band edges weren't searched for again with spin–orbit coupling, so its gap with that may be too wide."], "on_the_method": {"known_error": "This sort of defect wasn't checked systematically, but donors' levels deeper than 0.1 eV were 0.3 eV from measured ones on average, and anion vacancies' 0.5 eV."}}, "run_times": {"this_property": ["Our DFT code, r²SCAN single point (34 atoms, 32 k-points): 26 s on 4 vCPUs (Intel Xeon).", "Our DFT code, HSE06 single point (34 atoms, 16 k-points): 34 s on 16 vCPUs (AMD EPYC).", "Our DFT code, r²SCAN single point with band energies (34 atoms, 50 k-points, bands at 4 k-points): 13 s on 4 vCPUs (AMD EPYC).", "Our DFT code, r²SCAN DFPT Γ-point phonons, permittivity and Born charges with their ground state (34 atoms, 32 k-points, further k-points of its own for the field's response): 93 s on 16 vCPUs (AMD EPYC).", "pydefect, finite-size charge corrections, 20 runs: 2 to 3 s each on 4 vCPUs, summing to 43 s.", "Its runs, timed or not, include those on the perfect crystal, and the semilocal search for the defect's structures."]}}